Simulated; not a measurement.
{"formula": "K2ReCl4F2", "space_group": "I4/mmm", "property": "Bader charges", "method": {"name": "r²SCAN+rVV10, with Bader's analysis of the density", "program": "our DFT code", "known_error": "In our tests on over 100 crystals, our DFT code's and VASP's mean charges of an element differed by 0.01 e in the median, and by about 0.3 e at most, in perchlorates, where our DFT code's match a calculation with all the electrons."}, "notes": ["A Bader charge is not an oxidation state: in a salt it's usually smaller, and in an alloy it also counts how the atoms share the space.", "Our own script averages the atoms' charges, and gives any maximum of the density on a bond between two like atoms of a non-metal or metalloid to those atoms.", "The values leave out spin–orbit coupling.", "The remaining notes are on the crystal's structure and ground state.", "Without a U, the gap in r²SCAN+rVV10 of a compound with moments on an open d shell can be several times too narrow.", "The magnetic orders were compared without spin–orbit coupling, which is strong on Re, and can change which is lowest.", "r²SCAN+rVV10 can choose the wrong magnetic order, or give one to a crystal that really has none."], "structure": {"cell": {"a": 6.816, "c": 8.786}, "sites": [["K", "4d", 0, 0.5, 0.25], ["Re", "2a", 0, 0, 0], ["Cl", "8h", 0.2452, 0.2452, 0], ["F", "4e", 0, 0, 0.2217]], "relaxed_in": "r²SCAN+rVV10", "starting_structure": "a calculated one, made by putting other elements into a structure from the Materials Project or the Crystallography Open Database and relaxing it with the learned potential PET-OMat"}, "values": {"mean_charges_e": {"K": 0.88, "Re": 2.06, "Cl": -0.6, "F": -0.7}, "mean_basin_volumes_Å3": {"K": 20.7, "Re": 12.6, "Cl": 29.0, "F": 17.0}}, "ground_state": {"method": "r²SCAN+rVV10", "program": "our DFT code", "energy_above_hull_meV_per_atom": 36, "magnetic_order": "antiferromagnetic"}, "run_times": {"this_property": ["Our DFT code, r²SCAN+rVV10 single point with Bader charges (18 atoms, 96 k-points, spin-polarised): 13 s on 16 vCPUs (AMD EPYC)."]}}